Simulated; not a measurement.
{"material": "amorphous La₅₁Nb₄₉ oxide", "nominal_atomic_percent": {"La": 17.06, "Nb": 16.39, "O": 66.56}, "how_its_cells_were_made": "The learned potential PET-MAD-S 1.6 cooled 6 melts of about 102 atoms (starting temperature 3600 to 4300 K) at 80 to 94 K/ps, with its pressure corrected to DFT's, to 45% of their starting temperature, and then to 300 K in a few ps. VASP, in r²SCAN+rVV10 without spin, then relaxed each glass's atoms and volume at 0 K. Springs kept the hot anions from pairing. So fast a quench leaves more disorder than a real glass has, and the composition may really crystallise or unmix.", "cell": "Number 6 of 6. One cell's values scatter about the glass's.", "atoms_in_the_cell": {"La": 17, "Nb": 17, "O": 68}, "structure": {"method": "A learned potential's quench, last relaxed in r²SCAN+rVV10 by our DFT code.", "cubic_cell_side_angstrom": 11.481, "positions_angstrom": {"La": [[11.13, 9.01, 8.09], [2.07, 0.13, 11.27], [5.68, 1.41, 5.16], [3.09, 7.14, 10.28], [8.71, 1.09, 9.74], [10.68, 8.96, 4.07], [0.39, 1.16, 3.03], [0.83, 1.71, 8.23], [8.15, 7.08, 1.88], [10.97, 4.83, 4.21], [7.6, 8.37, 9.25], [6.12, 4.58, 7.61], [2.68, 7.38, 6.27], [7.82, 0.39, 2.0], [2.7, 3.51, 5.7], [6.5, 9.04, 4.85], [3.23, 3.24, 2.2]], "Nb": [[9.45, 2.83, 6.75], [5.43, 8.99, 0.4], [11.27, 6.6, 0.83], [6.38, 3.45, 11.39], [5.07, 5.85, 4.49], [4.38, 11.22, 2.43], [11.15, 2.91, 0.16], [0.58, 5.16, 7.97], [8.79, 6.51, 6.55], [4.87, 1.23, 8.64], [4.57, 9.77, 8.04], [9.22, 4.9, 9.68], [3.5, 3.91, 9.86], [7.41, 4.03, 3.42], [10.58, 10.02, 11.43], [9.08, 0.33, 5.11], [1.78, 10.75, 5.95]], "O": [[10.07, 1.35, 7.86], [3.36, 9.8, 6.39], [8.96, 4.93, 2.89], [9.31, 3.32, 10.79], [7.84, 2.26, 3.59], [1.4, 2.37, 0.78], [7.23, 8.38, 0.15], [0.6, 9.89, 10.24], [10.1, 6.87, 5.27], [4.55, 10.76, 4.19], [4.29, 5.42, 6.25], [4.76, 2.59, 7.18], [8.39, 8.54, 3.53], [10.18, 8.44, 0.89], [10.26, 1.9, 5.06], [8.46, 3.47, 8.32], [11.48, 4.74, 0.92], [0.85, 8.81, 5.97], [9.76, 6.27, 10.94], [7.19, 1.83, 0.08], [8.93, 4.48, 5.78], [1.28, 7.39, 0.26], [7.98, 1.63, 6.26], [11.13, 6.83, 2.7], [9.14, 11.26, 0.22], [4.57, 7.65, 4.72], [2.08, 1.14, 6.12], [9.49, 9.76, 9.66], [6.43, 0.5, 9.27], [10.18, 5.77, 7.97], [3.54, 8.18, 8.25], [3.76, 11.1, 9.21], [2.39, 4.92, 10.86], [9.77, 11.31, 3.39], [9.8, 10.39, 5.96], [5.49, 1.17, 2.3], [6.04, 9.95, 2.03], [7.03, 6.62, 5.93], [5.59, 3.02, 9.54], [11.33, 1.4, 10.39], [6.42, 3.87, 1.83], [7.34, 4.9, 10.73], [0.82, 10.92, 7.57], [3.15, 1.95, 9.62], [1.22, 6.84, 8.51], [7.85, 6.05, 8.52], [1.16, 5.51, 6.12], [0.24, 10.93, 1.16], [4.55, 7.47, 0.73], [7.35, 11.2, 4.5], [10.25, 2.19, 1.56], [11.32, 3.46, 6.86], [3.94, 2.45, 4.19], [6.22, 4.1, 4.95], [3.93, 10.31, 0.64], [8.98, 8.2, 7.33], [3.63, 5.19, 3.6], [4.41, 5.4, 9.16], [6.51, 6.09, 3.24], [5.03, 0.06, 7.08], [6.21, 9.16, 7.39], [11.22, 4.23, 9.57], [5.29, 9.07, 9.94], [2.73, 0.66, 2.15], [1.23, 3.36, 3.73], [1.02, 10.72, 4.24], [4.44, 3.57, 0.16], [2.13, 3.96, 8.26]]}}, "density": {"method": "The volume that VASP's r²SCAN+rVV10 gave after the learned potential's quench.", "known_error": "It was 4% from the measured density (root mean square) in 45 oxide glasses and dense films.", "g_per_cm3": 5.52}, "thermal_conductivity": {"method": "Calculated by the harmonic theory of Allen and Feldman, in r²SCAN+rVV10 without spin, by our plane-wave PAW DFT code. That relaxed the cell's atoms again at its volume, to 0.003 eV/Å, and found its force constants by perturbation theory, at 500 eV and Γ. They were interpolated to 4×4×4 wavevectors, with the long-ranged forces of the Born charges. A mode's diffusivity sums its couplings to the others by the heat flux, and we gave that sum's delta function a Gaussian's standard deviation of 0.95 meV, which is four spacings of the lower half of the modes. The modes have Bose–Einstein statistics, and the structure is frozen at every temperature. Anharmonicity, the long free paths of sound waves, any electrons' heat and a film's interfaces are left out.", "known_error": "It usually reads low, and it failed its check on films. For about 55 bulk oxide glasses at room temperature, it gave a median 0.8 of the measured value, and 0.65 to 1.1 for eight in ten. About a quarter of those were measured as diffusivities, which we multiplied by our own heat capacities. For 19 oxide and nitride films the median was 0.8 too, but that range was 0.5 to 1.6, and it predicted the changes between one laboratory's films no better than assuming none. In–Zn and In–Ga–Zn oxides read 0.45 to 0.75, and no oxide of Hf or Zr could be checked. Other temperatures are nearly unchecked, and the cold values can be much lower still, as Si₃N₄'s was at 100 K.", "at_300_k_w_per_m_k": 0.707, "along_x_y_and_z_at_300_k_w_per_m_k": [0.701, 0.713, 0.706], "by_temperature_w_per_m_k": {"100 K": 0.38, "150 K": 0.505, "200 K": 0.595, "250 K": 0.66, "300 K": 0.707, "400 K": 0.766, "500 K": 0.799, "600 K": 0.819}}, "dielectric_response": {"method": "Perturbation theory in r²SCAN+rVV10 by our DFT code, on a shifted 2×2×2 mesh, with the ions' part from the harmonic modes at Γ. One soft mode can dominate that part in a cell.", "known_error": "These weren't themselves checked against measurements. In 356 oxide cells both constants were a median 2% above those of a method in VASP, whose static constant erred by about 25% against measured oxides. That one was 1.6 to 1.8 times too high for five of nine films with much La or Zr, and only 0.4 to 0.6 of the four highest measured constants, those of Nb₂O₅, SrTa₂O₆, LaLuO₃ and a bismuth borate.", "electronic_dielectric_constant": 4.34, "static_dielectric_constant": 22.8, "mean_born_charges_e": {"La": 4.36, "Nb": 5.49, "O": -2.46}}, "run_times": ["r²SCAN+rVV10 relaxation, perturbation theory with a field and Allen–Feldman sums in our DFT code (102 atoms): 714 s on 16 vCPUs (AMD EPYC)."]}